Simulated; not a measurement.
{"what": "The passage of one Pt atom through graphene with a divacancy whose 4 rim atoms each carry one H.", "series": ["Metals through graphene with a divacancy whose 4 rim atoms each carry one H (the metal changes)", "Pt through openings in graphene (the opening changes)"], "method": "Plane-wave PAW DFT in our DFT code, with a smooth cutoff about 570 eV, Gaussian smearing of 0.05 eV, a dipole correction and a search for lower electronic states at each minimum and top. Structures, and every value that names no other method, are from r²SCAN+rVV10 on a shifted 2×2 k-mesh, at its own lattice constant. The values of HSE06+rVV10, rev-vdW-DF2, RPBE are single points at those structures, and not their own minima or saddles. HSE06's rVV10 has our DFT code's own fitted damping. RPBE has no dispersion. Each value under energies includes the change that r²SCAN+rVV10 gave on a shifted 4×4 k-mesh. The periodic cell is neutral, with one guest, and the sheet free-standing, with no substrate, metal film or field. Energies are static, with no zero-point or thermal terms, and with collinear spin and no spin–orbit coupling.", "search": "The learned potential PET-MAD-S 1.6 proposed the structures: it dropped the atom on up to ten spots of each face (or of one, where they're alike) and put it at 16 random places in the sheet, all within 2.5 Å of the defect's middle, and relaxed 15 ways through, of which 1 had its minima relaxed in DFT. The minima and tops given here were then relaxed in r²SCAN+rVV10, with every atom free and the cell fixed, the tops by a climbing elastic band. The atom was also dropped into the widest channel in r²SCAN+rVV10 itself. The path is the lowest over all those hops, which may be joined through copies by symmetry. Hops that looked far lower than the highest weren't climbed. No path was tried on which the atom stays behind in place of one of the sheet's, so a lower route may exist.", "lab_check": "The barriers are unchecked, as we found no measured one for a metal's passage through a known opening. Against related measurements, mostly on supported sheets or bulk crystals, r²SCAN+rVV10 missed two of our marks. Taking a top under the free atom's energy plus 0.3 eV as passable, it gave 4 of 5 reported outcomes (3 of them inferred with DFT's help), but not the only one that was blocked, Au at bilayer silica. For K on graphene it gave a binding 46% (0.46 eV) stronger, and a height just over 7% lower, than those on graphite, against marks of 25% and 7%. It met our marks on 6 bond lengths in graphene's holes (1.2% off on average; 4 are EXAFS fits of N-doped carbon powders) and on adatoms' sites and magnetism (5 of 6 right, but not Co's site).", "known_errors": "The search can miss a lower path or minimum. A second one, with other random starts and twice the effort, moved 5 of 58 random cases' barriers by over 0.1 eV: one down by 0.4 eV (53%), and four up by 8 to 14%. Another learned potential led DFT to a barrier over 0.1 eV lower in 2 of 27 (by 4 to 5%), and to such a deeper minimum in 1 of 28 (by 7% of its binding). Cells about twice as large moved 10 barriers by 0.05 eV on average (1.5% of their mean, but 45% of the smallest), and their binding energies by up to 7%, though the cases that depend most on the k-mesh weren't among them. In 4 cases VASP, on the same structures, differed by up to 0.02 eV in the barrier (at most 8%) and up to 0.13 eV in the binding energy (29% of that one).", "definitions": "A minimum counts if the guest has pulled none of the sheet's atoms from its place and lies within 3.3 Å of the defect's axis, or else only where no other was found. A landing is the lowest such one that an atom dropped from that side relaxed into, which can lie within the sheet, or at which the proposed paths stopped at over 0.5 Å from the middle on that side, if the way from there has the same top. A barrier is the path's top over that landing, so it leaves out the energy to get away again afterwards. The binding energy is the free atom's and the empty sheet's, less that of the deepest minimum that counts, which needn't lie on the path. A height is over the sheet's middle plane, as that lies about the atom. The solid metal is fcc Pt.", "empty_sheet": {"cell": "C70H4", "unstrained_lattice_constant_A": 2.455, "faces_are_alike": true, "widest_straight_channel_radius_to_the_nuclei_A": 1.35, "buckling_A": 1.16, "cell_moment_muB": {"r²SCAN+rVV10": 0.0, "HSE06+rVV10": 0.0, "rev-vdW-DF2": 0.0, "RPBE": 0.0}, "work_function_of_the_upper_face_eV": 4.27, "about": "This is the lowest form that was found from starts near the plain cut. One whose atoms have hopped to other sites could be lower.", "largest_move_as_the_opening_relaxed_A": 1.48}, "free_atom_moment_muB": {"r²SCAN+rVV10": 2.0, "HSE06+rVV10": 2.0, "rev-vdW-DF2": 2.0, "RPBE": 2.0}, "outcome": "A trap lies on the path, out of which the atom has to climb about 1.7 eV in r²SCAN+rVV10, more than the barrier from above. The highest hop stays outside the sheet, on one face, so the crossing itself is easier than the barrier.", "energies": {"barrier_from_above_eV": {"r²SCAN+rVV10": 0.96, "HSE06+rVV10": 0.98, "rev-vdW-DF2": 0.96, "RPBE": 1.22}, "binding_energy_eV": {"r²SCAN+rVV10": 2.84, "HSE06+rVV10": 2.56, "rev-vdW-DF2": 2.79, "RPBE": 1.82}, "top_over_the_free_atom_eV": {"r²SCAN+rVV10": -1.46, "HSE06+rVV10": -1.25, "rev-vdW-DF2": -1.55, "RPBE": -0.63}, "top_over_the_deepest_minimum_eV": {"r²SCAN+rVV10": 1.38, "HSE06+rVV10": 1.31, "rev-vdW-DF2": 1.24, "RPBE": 1.2}, "deepest_minimum_over_the_solid_metal_eV": {"r²SCAN+rVV10": 3.27}, "top_over_the_solid_metal_eV": {"r²SCAN+rVV10": 4.65}, "deepest_minimum_over_an_adatom_on_the_perfect_sheet_eV": {"r²SCAN+rVV10": -1.09, "HSE06+rVV10": -0.97, "rev-vdW-DF2": -0.93, "RPBE": -0.73}, "top_over_an_adatom_on_the_perfect_sheet_eV": {"r²SCAN+rVV10": 0.29, "HSE06+rVV10": 0.35, "rev-vdW-DF2": 0.31, "RPBE": 0.46}}, "agreement": {"barrier_from_above": "The 4 functionals span 0.26 eV (27% of r²SCAN+rVV10's value), and agree on the sign.", "binding_energy": "The 4 functionals span 1.02 eV (36% of r²SCAN+rVV10's value), and agree on the sign.", "top_over_the_free_atom": "The 4 functionals span 0.92 eV (63% of r²SCAN+rVV10's value), and agree on the sign."}, "landing_from_above": {"height_A": 2.19, "nearest_neighbours_A": {"C": [2.03, 2.06]}, "guest_hirshfeld_moment_muB": 0.0, "guest_bader_charge_e": -0.04, "largest_move_of_a_sheet_atom_A": 0.29, "cell_moment_muB": {"r²SCAN+rVV10": 0.0, "HSE06+rVV10": 0.0, "rev-vdW-DF2": 0.0, "RPBE": 0.0}, "work_function_of_the_upper_face_eV": 4.23}, "deepest_minimum": {"height_A": 0.32, "nearest_neighbours_A": {"H": [1.8, 1.8], "C": [2.04, 2.04, 2.12, 2.12]}, "guest_hirshfeld_moment_muB": 0.0, "guest_bader_charge_e": 0.37, "largest_move_of_a_sheet_atom_A": 1.09, "cell_moment_muB": {"r²SCAN+rVV10": 0.0, "HSE06+rVV10": 0.0, "rev-vdW-DF2": 0.0, "RPBE": 0.0}, "work_function_of_the_upper_face_eV": 4.15}, "top_of_the_path": {"height_A": 1.71, "nearest_neighbours_A": {"C": [1.97]}, "guest_hirshfeld_moment_muB": 0.0, "guest_bader_charge_e": 0.01, "largest_move_of_a_sheet_atom_A": 1.95, "cell_moment_muB": {"r²SCAN+rVV10": 0.0, "HSE06+rVV10": 0.0, "rev-vdW-DF2": 0.0, "RPBE": 0.0}, "work_function_of_the_upper_face_eV": 4.26, "energy_of_bending_the_sheet_alone_eV": 1.3}, "lower_minimum_with_an_atom_of_the_sheet_out_of_its_place": {"under_the_deepest_that_counts_eV": 0.3, "height_A": 1.71, "from_the_axis_A": 1.11, "nearest_neighbours_A": {"H": [1.56], "C": [1.94, 2.29]}, "sheet_bonds_opened": ["C–H from 1.08 to 2.55 Å"]}, "path": {"about": "From above to below, in r²SCAN+rVV10, without the finer mesh. Energies count from the landing from above, and the images' include the smearing's entropy.", "steps": [{"minimum_eV": 0.0, "height_A": 2.19, "nearest_neighbours_A": {"C": [2.03, 2.06]}}, {"hop": "climbed", "top_eV": 0.96, "images_height_A": [2.19, 2.14, 2.02, 1.92, 1.71, 1.54], "images_eV": [0.0, 0.08, 0.33, 0.66, 0.96, 0.58], "images_cell_moment_muB": [0, 0, 0, 0, 0, 0]}, {"minimum_eV": 0.58, "height_A": 1.54, "nearest_neighbours_A": {"C": [2.06, 2.07]}}, {"hop": "climbed", "top_eV": 0.72, "images_height_A": [1.54, 1.64, 1.78, 1.86, 1.94], "images_eV": [0.58, 0.72, 0.46, 0.23, 0.15], "images_cell_moment_muB": [0, 0, 0, 0, 0]}, {"minimum_eV": 0.15, "height_A": 1.94, "nearest_neighbours_A": {"C": [2.04, 2.08]}}, {"hop": "climbed", "top_eV": 0.81, "images_height_A": [1.94, 1.61, 1.74, 0.71, 0.32], "images_eV": [0.15, 0.81, -0.61, 0.19, -0.42], "images_cell_moment_muB": [0, 0, 0, 0, 0], "its_dips_relaxed": [{"minimum_eV": -0.72, "height_A": 1.71, "nearest_neighbours_A": {"H": [1.56], "C": [1.94, 2.29]}}]}, {"minimum_eV": -0.42, "height_A": 0.32, "nearest_neighbours_A": {"H": [1.8, 1.8], "C": [2.04, 2.04, 2.12, 2.12]}}, {"hop": "climbed", "top_eV": 0.0, "images_height_A": [0.32, -0.32, -0.57, -0.52, -0.32], "images_eV": [-0.42, 0.0, -0.17, -0.23, -0.42], "images_cell_moment_muB": [0, 0, 0, 0, 0]}, {"minimum_eV": -0.42, "height_A": -0.32, "nearest_neighbours_A": {"H": [1.8, 1.8], "C": [2.04, 2.04, 2.12, 2.12]}}, {"hop": "a copy of another by symmetry", "top_eV": 0.81, "images_height_A": [-0.32, -0.71, -1.74, -1.61, -1.94], "images_eV": [-0.42, 0.19, -0.61, 0.81, 0.15], "images_cell_moment_muB": [0, 0, 0, 0, 0], "its_dips_relaxed": [{"minimum_eV": -0.72, "height_A": -1.71, "nearest_neighbours_A": {"H": [1.56], "C": [1.94, 2.29]}}]}, {"minimum_eV": 0.15, "height_A": -1.94, "nearest_neighbours_A": {"C": [2.04, 2.08]}}, {"hop": "a copy of another by symmetry", "top_eV": 0.72, "images_height_A": [-1.94, -1.86, -1.78, -1.64, -1.54], "images_eV": [0.15, 0.23, 0.46, 0.72, 0.58], "images_cell_moment_muB": [0, 0, 0, 0, 0]}, {"minimum_eV": 0.58, "height_A": -1.54, "nearest_neighbours_A": {"C": [2.06, 2.07]}}, {"hop": "a copy of another by symmetry", "top_eV": 0.96, "images_height_A": [-1.54, -1.71, -1.92, -2.02, -2.14, -2.19], "images_eV": [0.58, 0.96, 0.66, 0.33, 0.08, 0.0], "images_cell_moment_muB": [0, 0, 0, 0, 0, 0]}, {"minimum_eV": 0.0, "height_A": -2.19, "nearest_neighbours_A": {"C": [2.03, 2.06]}}], "crosses_this_far_from_the_axis_A": 0.2}, "structures": {"about": "Cartesian positions in Å, from r²SCAN+rVV10, of the guest and of 24 of the sheet's atoms about its way.", "cell": [[14.728, 0.0, 0.0], [-7.364, 12.755, 0.0], [0.0, 0.0, 14.0]], "empty": ["C -1.83 2.49 0.25", "C -0.61 1.87 0.58", "C 1.84 -3.91 -0.16", "C 0.61 -1.87 -0.58", "C 1.83 -2.49 -0.25", "C 1.92 0.40 0.58", "C 3.07 -0.34 0.25", "C 0.61 2.52 0.52", "C 1.87 1.79 0.52", "C 0.62 3.92 0.30", "C 3.05 -1.76 0.00", "C 4.30 0.36 0.16", "C 3.08 2.50 0.30", "C 4.30 1.78 0.20", "C -3.07 0.34 -0.25", "C -1.92 -0.40 -0.58", "C -3.05 1.76 0.00", "C -0.62 -3.92 -0.30", "C -1.87 -1.79 -0.52", "C -0.61 -2.52 -0.52", "H -1.04 0.14 -0.86", "H -0.64 0.83 0.86", "H 1.04 -0.14 0.86", "H 0.64 -0.83 -0.86"], "landing_from_above": ["Pt 2.19 1.19 2.70", "C -1.83 2.49 0.20", "C -0.62 1.87 0.57", "C 1.84 -3.90 -0.16", "C 0.62 -1.85 -0.54", "C 1.83 -2.48 -0.22", "C 1.94 0.36 0.87", "C 3.09 -0.37 0.35", "C 0.59 2.53 0.56", "C 1.87 1.82 0.77", "C 0.62 3.92 0.30", "C 3.05 -1.75 0.02", "C 4.30 0.35 0.23", "C 3.10 2.51 0.41", "C 4.30 1.78 0.27", "C -3.07 0.34 -0.27", "C -1.92 -0.40 -0.59", "C -3.05 1.76 -0.04", "C -0.62 -3.91 -0.30", "C -1.87 -1.79 -0.52", "C -0.61 -2.51 -0.51", "H -1.03 0.14 -0.86", "H -0.65 0.84 0.89", "H 1.01 -0.19 0.92", "H 0.64 -0.81 -0.80"], "deepest_minimum": ["Pt -0.08 -0.13 0.26", "C -1.81 2.49 0.30", "C -0.59 1.88 0.69", "C 1.84 -3.88 -0.22", "C 0.59 -1.78 -0.74", "C 1.83 -2.46 -0.24", "C 1.93 0.43 0.69", "C 3.06 -0.32 0.31", "C 0.65 2.57 0.70", "C 1.90 1.85 0.70", "C 0.64 3.95 0.44", "C 3.02 -1.75 0.06", "C 4.30 0.38 0.22", "C 3.10 2.53 0.45", "C 4.31 1.79 0.30", "C -3.05 0.35 -0.25", "C -1.83 -0.38 -0.74", "C -3.03 1.74 0.05", "C -0.64 -3.95 -0.48", "C -1.89 -1.87 -0.69", "C -0.68 -2.57 -0.69", "H -1.63 -0.03 -1.76", "H -0.76 1.03 1.46", "H 1.27 -0.14 1.46", "H 0.80 -1.43 -1.76"], "top_of_the_path": ["Pt 1.24 -0.34 1.53", "C -1.83 2.48 0.14", "C -0.60 1.87 0.43", "C 1.84 -3.92 -0.23", "C 0.58 -1.90 -0.57", "C 1.83 -2.52 -0.43", "C 1.86 0.46 -0.16", "C 3.08 -0.33 -0.16", "C 0.61 2.53 0.38", "C 1.86 1.80 0.38", "C 0.62 3.93 0.28", "C 3.07 -1.76 -0.35", "C 4.30 0.35 0.06", "C 3.09 2.49 0.41", "C 4.31 1.77 0.25", "C -3.08 0.32 -0.22", "C -1.94 -0.43 -0.54", "C -3.05 1.75 -0.03", "C -0.63 -3.94 -0.14", "C -1.89 -1.81 -0.39", "C -0.64 -2.55 -0.39", "H -1.06 0.09 -0.88", "H -0.58 0.84 0.78", "H 1.19 0.40 -1.01", "H 0.50 -0.96 -1.05"]}, "run_times": ["relaxation with r²SCAN+rVV10 in our DFT code (2 atoms): 4 s on 8 vCPUs (AMD EPYC).", "starting structures, relaxed by the learned potential PET-MAD-S 1.6 (74 atoms): 76 s on 4 vCPUs (AMD EPYC).", "r²SCAN+rVV10 relaxations in our DFT code, with searches for lower electronic states, 21 runs (74 to 75 atoms): 94 to 537 s each on 16 vCPUs (AMD EPYC).", "a search for resting places and paths, by the learned potential PET-MAD-S 1.6 (75 atoms): 2,506 s on 8 vCPUs (AMD EPYC).", "r²SCAN+rVV10 climbing elastic band in our DFT code, with a search for lower electronic states at its top, 6 runs (75 atoms): 599 to 965 s each on 16 vCPUs (AMD EPYC).", "single points in our DFT code, with searches for lower electronic states, by r²SCAN+rVV10, rev-vdW-DF2, RPBE, 5 runs (1 to 75 atoms): 229 to 755 s each on 16 vCPUs (AMD EPYC).", "HSE06+rVV10 single point in our DFT code, started from r²SCAN+rVV10's, with searches for lower electronic states, 5 runs (1 to 75 atoms): 33 to 52 s each on one H200.", "single points in our DFT code, with searches for lower electronic states, by r²SCAN+rVV10 (74 atoms): 191 s on 16 vCPUs (AMD EPYC).", "r²SCAN+rVV10 relaxation of the solid metal in our DFT code (1 atoms): 10 s on 8 vCPUs (AMD EPYC)."]}